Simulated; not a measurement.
{"formula": "Rh2Ir", "space_group": "Immm", "property": "electric field gradients and quadrupole couplings", "method": {"name": "r²SCAN", "program": "dft", "known_error": "These runs use's own PAW data, which differ from the ground state's."}, "notes": ["The gradients are for atoms at rest. Vzz is the tensor's principal value of largest size. A coupling is the size of eQVzz/h, for the isotope's tabulated quadrupole moment Q (Stone, IAEA, INDC(NDS)-0833, 2021).", "Spin–orbit coupling is left out, which can move the gradients at and beside Ir. In our tests it moved some heavy elements' by next to nothing, and Bi's in Bi₂Se₃ by over half."], "caution": "Some of these results are doubtful; see the notes after them.", "values": {"sites": {"Rh": {"Vzz_1e21_V_per_m2": -0.41, "asymmetry": 0.12}, "Ir": {"Vzz_1e21_V_per_m2": -3.27, "asymmetry": 0.21, "Vzz_axis": "along a (towards a neighbouring Ir)", "isotope": "191Ir", "quadrupole_coupling_size_MHz": 64.6, "highest_NQR_line_MHz": 32.5}}}, "structure": {"cell": {"a": 2.697, "b": 3.817, "c": 8.08}, "sites": [["Rh", "4i", 0, 0, 0.3351], ["Ir", "2a", 0, 0, 0]], "relaxed_in": "r²SCAN", "starting_structure": "a calculated one from the Alexandria database"}, "ground_state": {"method": "r²SCAN", "program": "dft", "energy_above_hull_meV_per_atom": 0, "magnetic_order": "none"}, "notes_on_the_results": {"notes": ["By Löwdin's projections in the DFT code, Ir's d orbitals hold 7.81 electrons, and dxy + dx²−y² − (dxz + dyz)/2 − dz² is +0.01, with z along the axis of Vzz. These counts move charge from anions to cations, so they compare only between sites with like neighbours, and to about 0.03 electron. A positive imbalance makes Vzz more positive, but uneven p orbitals, which aren't counted, often outweigh it.", "The gradient at Ir is less sure than the known error says.", "At Rh, a coarser mesh of k-points may change the gradient by up to a quarter, or by 0.04 × 10²¹ V/m² where it is small."]}, "run_times": {"this_property": ["r²SCAN single point with electric field gradients (3 atoms, 24,000 k-points): 1.7 min on 4 vCPUs (Intel Xeon).", "r²SCAN single point with electric field gradients on a coarser k-mesh as a check (3 atoms, 9,000 k-points): 44 s on 4 vCPUs (Intel Xeon).", "r²SCAN single point (3 atoms, 5,488 k-points): 46 s on 4 vCPUs (Intel Xeon).", "Together these used 13 vCPU-minutes."]}}